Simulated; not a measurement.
{"material": "amorphous Sn₆₃Ga₂₂Zn₁₅ oxide", "family": "amorphous oxide semiconductors", "design": {"base": "Sn", "second": "Ga", "second_percent": 22, "third": "Zn", "third_percent": 15, "fourth": null, "fourth_percent": 0}, "nominal_atomic_percent": {"Ga": 8.03, "O": 63.5, "Sn": 22.99, "Zn": 5.47}, "method": "One cell of this glass, which learned potentials quenched from the melt and DFT then relaxed. One cell's values scatter about the glass's. Springs kept the hot anions from pairing. So fast a quench leaves more disorder than a real glass has, and the composition may really crystallise or unmix. VASP then calculated the cells in r²SCAN+rVV10 at one k-point, without spin. A cell counts as relaxed if no force is over 0.15 eV/Å. A learned potential proposes how the ions follow a strain or a field, and directions in which it slides are pinned. That can leave one cell's modulus a fifth too high. The moduli are Voigt's averages, an upper bound. Neighbours are counted within 1.32 times the cation's usual distance to its three nearest anions, and their means are over the cations. The mean bond length averages each kind of bond's median. The formation energy is from the elements' crystals and molecules, whose runs had their own cutoff and k-meshes, with no correction. The electrons' responses are plain r²SCAN's. ε∞ is from our DFT code, by perturbation theory on a 3×3×3 mesh, with the cells as VASP had relaxed them. The ions' part of κ is VASP's, with Born charges from a finite field at one k-point. The spectrum is VASP's, of independent electrons on a 3×3×3 mesh, with the empty bands raised by HSE06's shift. Tauc's line is fitted where α is 30,000 to 200,000 per cm, and no gap is given where it ends well below the cells' lowest transitions. The index is at 633 nm, from our DFT code's ε∞, with that spectrum's dispersion.", "check_against_measurements": {"summary": "Against measurements on dense films and bulk glasses of oxides and oxynitrides, this method's mean error, and its root-mean-square error in a change, were: density 1% low and 5% (45 cases); Young's modulus 18% low and 21% (29 cases); index 1% high and 3% (34 cases); dielectric constant κ 3% low and 37% (76 cases); Tauc gap 13% low and 23% (31 cases, and 1 with no value). Over amorphous materials of all sorts, they were 1% high and 2% for 50 bond lengths, and 1% high and 13% for 53 coordination numbers. No formation energy or thermal conductivity was compared. Those cases had ε∞ from VASP's finite field at one k-point, so the index and κ with our DFT code's ε∞ haven't been compared with measurements.", "properties": {"density": {"bar": "met", "least_change_taken_as_resolved": "12%"}, "Young's modulus": {"bar": "missed, with an error in a change of 21% (23% among films), against a bar of 11% and 64% for predicting no change", "least_change_taken_as_resolved": "26%"}, "refractive index": {"bar": "missed, with an error in a change of 4.1% among films, against a bar of 3.5% and 19% for predicting no change", "least_change_taken_as_resolved": "7%"}, "dielectric constant κ": {"bar": "missed, with an error in a change of 37% (45% among films), against a bar of 15% and 90% for predicting no change", "least_change_taken_as_resolved": "57%"}, "mean bond length": {"bar": "missed, with an error in a change of 2.7% among films, against a bar of 2% and 22% for predicting no change", "least_change_taken_as_resolved": "4%"}, "mean coordination number": {"bar": "missed, with an error in a change of 13% (15% among films), against a bar of 10% and 69% for predicting no change", "least_change_taken_as_resolved": "17%"}}}, "atoms_in_the_cell": {"Ga": 8, "O": 64, "Sn": 23, "Zn": 6}, "density_g_per_cm3": 6.448, "youngs_modulus_gpa": 137.887, "mean_coordination": 5.514, "mean_bond_length_angstrom": 2.039, "formation_energy_ev_per_atom": -1.794, "static_dielectric_constant": 16.423, "refractive_index": 2.138, "bulk_modulus_gpa": 132.893, "shear_modulus_gpa": 51.952, "electronic_dielectric_constant": 4.333, "hse06_gap_between_levels_at_gamma_ev": 2.252, "failures": [], "structure_from_the_learned_potential": {"cubic_cell_side_angstrom": 10.68, "positions_angstrom": {"Ga": [[1.815, 6.413, 9.439], [9.686, 6.715, 9.958], [0.906, 4.115, 0.513], [6.854, 9.363, 1.401], [9.23, 9.176, 3.328], [6.088, 8.806, 4.847], [1.158, 9.811, 8.473], [2.721, 3.292, 2.961]], "O": [[0.974, 0.184, 5.135], [7.879, 8.175, 2.439], [3.799, 6.529, 5.479], [8.965, 4.368, 5.595], [7.715, 9.67, 5.027], [9.277, 0.323, 3.383], [2.92, 8.509, 1.543], [1.245, 2.694, 9.973], [3.95, 0.527, 5.106], [4.806, 9.088, 3.537], [5.829, 8.191, 0.472], [4.282, 3.843, 2.081], [6.502, 3.866, 6.919], [3.281, 7.488, 9.431], [9.116, 1.236, 8.765], [7.509, 9.3, 7.636], [4.887, 9.055, 6.27], [8.002, 5.804, 9.625], [6.807, 2.984, 9.405], [1.506, 0.913, 7.731], [9.951, 8.219, 4.775], [9.133, 3.838, 8.362], [10.011, 5.053, 0.27], [2.765, 5.794, 7.78], [9.29, 2.48, 0.666], [5.218, 6.482, 2.507], [4.27, 0.844, 8.625], [8.695, 6.581, 6.915], [6.997, 7.194, 4.855], [0.173, 6.192, 8.519], [0.385, 2.557, 4.425], [5.304, 5.596, 9.871], [0.578, 0.391, 1.508], [6.669, 0.218, 9.413], [3.243, 3.564, 4.702], [8.213, 2.743, 3.287], [6.528, 2.186, 1.236], [10.167, 9.391, 7.604], [9.018, 1.656, 6.139], [4.12, 3.036, 10.019], [9.518, 5.811, 3.226], [6.648, 0.005, 2.724], [7.269, 4.799, 1.533], [6.41, 1.246, 6.62], [0.98, 3.621, 2.284], [2.393, 8.9, 7.271], [2.137, 6.042, 3.03], [3.773, 3.341, 7.263], [8.287, 10.313, 0.681], [0.611, 7.567, 10.48], [5.173, 8.732, 8.787], [10.593, 10.107, 9.933], [6.685, 4.828, 4.168], [2.328, 9.973, 10.007], [10.672, 8.382, 2.392], [1.016, 3.543, 6.995], [5.915, 6.555, 7.488], [4.741, 0.052, 0.869], [2.151, 8.414, 4.255], [5.689, 2.033, 4.02], [2.285, 5.177, 0.02], [0.772, 5.706, 5.48], [8.365, 8.138, 9.837], [2.894, 1.423, 2.748]], "Sn": [[5.725, 10.356, 7.686], [8.283, 1.235, 1.878], [0.307, 1.728, 6.275], [0.557, 6.968, 3.805], [8.867, 8.531, 6.393], [4.006, 9.006, 10.561], [7.867, 2.406, 7.66], [2.625, 9.836, 5.54], [5.461, 1.562, 10.295], [6.524, 7.142, 9.452], [3.623, 7.365, 3.248], [2.609, 4.854, 6.03], [7.208, 6.356, 2.902], [8.31, 4.022, 10.441], [7.13, 5.535, 6.063], [8.662, 10.052, 9.252], [6.161, 3.514, 2.749], [4.636, 0.484, 3.054], [1.033, 9.239, 0.863], [3.988, 7.42, 7.421], [10.185, 5.031, 7.075], [2.739, 2.296, 8.682], [9.808, 3.911, 3.755]], "Zn": [[4.682, 2.339, 5.749], [7.724, 0.988, 4.811], [5.262, 4.249, 8.483], [0.89, 0.963, 3.266], [4.139, 4.924, 0.502], [10.676, 1.326, 10.463]]}}, "structure_relaxed_by_dft": {"cubic_cell_side_angstrom": 10.66, "positions_angstrom": {"Ga": [[1.807, 6.402, 9.423], [9.663, 6.717, 9.936], [0.884, 4.102, 0.508], [6.819, 9.359, 1.404], [9.217, 9.176, 3.336], [6.092, 8.796, 4.817], [1.156, 9.781, 8.457], [2.697, 3.287, 2.963]], "O": [[0.95, 0.165, 5.131], [7.867, 8.176, 2.437], [3.807, 6.497, 5.455], [8.948, 4.364, 5.577], [7.724, 9.662, 5.017], [9.291, 0.346, 3.369], [2.917, 8.482, 1.546], [1.232, 2.686, 9.945], [3.941, 0.533, 5.108], [4.805, 9.075, 3.509], [5.817, 8.157, 0.474], [4.259, 3.857, 2.091], [6.49, 3.849, 6.895], [3.281, 7.472, 9.41], [9.113, 1.227, 8.736], [7.49, 9.263, 7.63], [4.882, 9.028, 6.245], [7.976, 5.792, 9.576], [6.789, 2.973, 9.388], [1.522, 0.903, 7.706], [9.949, 8.205, 4.778], [9.116, 3.824, 8.346], [9.978, 5.06, 0.275], [2.753, 5.784, 7.758], [9.269, 2.488, 0.657], [5.237, 6.475, 2.518], [4.26, 0.828, 8.608], [8.678, 6.565, 6.916], [7.017, 7.189, 4.853], [0.167, 6.196, 8.492], [0.407, 2.562, 4.439], [5.296, 5.577, 9.849], [0.593, 0.405, 1.496], [6.665, 0.225, 9.375], [3.232, 3.536, 4.707], [8.199, 2.758, 3.28], [6.503, 2.186, 1.243], [10.153, 9.372, 7.576], [8.991, 1.654, 6.118], [4.092, 3.006, 10.033], [9.488, 5.81, 3.219], [6.651, 0.019, 2.756], [7.256, 4.8, 1.521], [6.395, 1.238, 6.604], [0.948, 3.621, 2.29], [2.39, 8.868, 7.253], [2.136, 6.007, 3.027], [3.775, 3.335, 7.266], [8.251, 10.317, 0.676], [0.615, 7.561, 10.463], [5.165, 8.715, 8.769], [10.568, 10.076, 9.916], [6.664, 4.829, 4.166], [2.335, 9.966, 9.991], [10.659, 8.374, 2.389], [1.018, 3.532, 6.993], [5.897, 6.535, 7.462], [4.77, 0.03, 0.873], [2.159, 8.384, 4.255], [5.682, 2.044, 4.023], [2.271, 5.167, 0.029], [0.766, 5.684, 5.455], [8.341, 8.127, 9.849], [2.89, 1.412, 2.731]], "Sn": [[5.708, 10.329, 7.66], [8.268, 1.25, 1.879], [0.297, 1.716, 6.274], [0.559, 6.96, 3.793], [8.846, 8.505, 6.382], [4.001, 8.98, 10.547], [7.85, 2.395, 7.647], [2.611, 9.821, 5.529], [5.457, 1.553, 10.276], [6.506, 7.13, 9.427], [3.626, 7.33, 3.247], [2.598, 4.841, 6.014], [7.231, 6.346, 2.898], [8.283, 4.026, 10.417], [7.123, 5.521, 6.05], [8.64, 10.032, 9.24], [6.135, 3.529, 2.744], [4.632, 0.492, 3.062], [1.035, 9.229, 0.865], [3.98, 7.402, 7.395], [10.166, 5.017, 7.063], [2.737, 2.283, 8.674], [9.806, 3.907, 3.747]], "Zn": [[4.694, 2.348, 5.758], [7.68, 1.008, 4.79], [5.251, 4.251, 8.451], [0.863, 0.95, 3.266], [4.119, 4.891, 0.48], [10.638, 1.324, 10.419]]}}, "run_times": ["r²SCAN response to a field in our DFT code, 4 runs (99 to 101 atoms): 29 to 35 s each on one H100."]}